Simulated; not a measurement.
{"material": "amorphous Be₀.₉Hf₀.₁O₁.₁ on GaN", "family": "amorphous insulators on GaN and silicon carbide", "design": {"channel": "GaN", "host": "Be", "guest": "Hf", "share": 0.1, "nitrogen": 0}, "what": "one cell of amorphous Be₀.₉Hf₀.₁O₁.₁", "formula": "Be60Hf7O74", "method": "Quenched from the melt with the learned potential PET-MAD, which also gave the vibrations, and relaxed with its cell in r²SCAN (our DFT code). The gap with vibrations is from one snapshot, so its difference from the gap at rest is noisy. A gap is at Γ. It passes over one filled level for every 20 anions, and up to as many empty ones that are spread over fewer than ten atoms. The optical permittivity is from r²SCAN in VASP.", "check_against_measurements": {"summary": "Barriers for holes were compared with 18 photoemission values from three groups, mostly of simple oxides on GaN. A change of insulator within one group's values was 0.63 eV off, against 1.03 eV for predicting no change, but among the metal oxides alone it was hardly better than predicting no change. Barriers for electrons failed the same check (1.6 eV off, no better than no change), and oxynitrides, the interface's own dipole and the other properties are unchecked.", "properties": {"barrier for holes": {"bar": "missed, with an error in a change of 0.63 eV, where 0.5 was allowed and predicting no change gives 1.03", "least_change_taken_as_resolved": "0.65 eV"}}, "failed": {"barrier for electrons": "an error in a change of 1.63 eV, against a bar of 0.50 and 1.60 for predicting no change"}}, "known_limit": "Against 12 measured cases on GaN and SiC, ten of this method's conduction edges were within about 0.8 eV, as often high as low. MgO's was about 3 eV too low, and that of an oxide of Al and Ti 1.5 eV too high. So a change in the barrier for electrons between insulators was no better than predicting none.", "caveats": ["By our own rule, a cell is partly crystallised if its cations' strongest Bragg peak is over half a perfect crystal's. Glassy ones have 0.15 to 0.4 of it, and some lie between.", "The hybrid's gaps of these glasses can miss those of real films by about 2 eV either way. Silica's is 9.9 eV against a measured 8.9 (Afanas'ev and Stesmans, 2000), and MgO's barriers on GaN are 2.3 eV for holes and 0.1 for electrons, against a measured 1.2 and 2.8 (Supardan and colleagues, 2019)."], "quench_ps": 14.7, "partly_crystallised": false, "density_g_cm3": 3.747, "optical_permittivity_zz": 2.938, "gap_ev": {"r2scan": 5.337, "hse06": 6.511, "dielectric_dependent_pbe0": 8.173, "dielectric_dependent_pbe0_with_vibrations": 7.635}, "cations": {"Be": {"anions_around": 3.583, "median_bond_angstrom": 1.605}, "Hf": {"anions_around": 6.429, "median_bond_angstrom": 2.094}}, "largest_force_left_ev_angstrom": 0.024, "structure_from_learned_potential": {"lattice_angstrom": [[11.026, 0.0, 0.0], [0.0, 11.026, 0.0], [0.0, 0.0, 11.026]], "sites_fractional": [["Be", 0.3051, 0.3123, 0.3826], ["Be", 0.3763, 0.7714, 0.3088], ["Be", 0.7133, 0.5878, 0.5347], ["Be", 0.8868, 0.6325, 0.0772], ["O", 0.153, 0.5653, 0.2835], ["O", 0.768, 0.6876, 0.1249], ["Be", 0.0426, 0.5433, 0.9725], ["Be", 0.5429, 0.3207, 0.7088], ["Hf", 0.7966, 0.3414, 0.4142], ["Hf", 0.4477, 0.0742, 0.3226], ["Be", 0.5094, 0.4666, 0.9247], ["O", 0.9268, 0.6807, 0.2895], ["O", 0.1213, 0.079, 0.8287], ["O", 0.7003, 0.8935, 0.9954], ["O", 0.5319, 0.807, 0.7936], ["O", 0.9032, 0.8657, 0.5233], ["O", 0.4823, 0.0462, 0.1369], ["O", 0.4634, 0.5794, 0.4384], ["Be", 0.944, 0.7245, 0.5649], ["O", 0.0562, 0.662, 0.4946], ["Be", 0.8193, 0.9626, 0.9744], ["O", 0.1077, 0.8368, 0.3251], ["Be", 0.3327, 0.3594, 0.831], ["Be", 0.4295, 0.676, 0.0629], ["Be", 0.8077, 0.1738, 0.0789], ["O", 0.0408, 0.0615, 0.2335], ["Be", 0.451, 0.89, 0.4859], ["O", 0.4474, 0.8023, 0.5899], ["O", 0.7182, 0.797, 0.3412], ["Be", 0.1469, 0.4129, 0.8021], ["O", 0.2917, 0.4363, 0.4625], ["O", 0.5158, 0.1983, 0.6243], ["Be", 0.4031, 0.4857, 0.5428], ["Be", 0.2424, 0.7697, 0.862], ["O", 0.0267, 0.4341, 0.8773], ["Be", 0.5101, 0.5479, 0.6872], ["Be", 0.2128, 0.9669, 0.8846], ["Hf", 0.1099, 0.4027, 0.5104], ["Be", 0.1003, 0.5457, 0.1591], ["O", 0.685, 0.4882, 0.4425], ["Be", 0.2894, 0.5622, 0.9657], ["Be", 0.6867, 0.6147, 0.7796], ["O", 0.8052, 0.5388, 0.8108], ["O", 0.3671, 0.5888, 0.6404], ["Be", 0.3516, 0.0575, 0.0924], ["Be", 0.4462, 0.0757, 0.8792], ["O", 0.7466, 0.7512, 0.8153], ["Be", 0.9737, 0.9878, 0.1335], ["Be", 0.584, 0.2774, 0.9067], ["Be", 0.6768, 0.7687, 0.0617], ["O", 0.1777, 0.2473, 0.4101], ["O", 0.9861, 0.8493, 0.1192], ["O", 0.1185, 0.8764, 0.6259], ["Be", 0.7962, 0.7174, 0.2578], ["O", 0.0842, 0.036, 0.459], ["O", 0.1671, 0.566, 0.039], ["Be", 0.0193, 0.9553, 0.5554], ["Hf", 0.8209, 0.9086, 0.692], ["Be", 0.9741, 0.0675, 0.8027], ["O", 0.1795, 0.6854, 0.7678], ["O", 0.8285, 0.2641, 0.5864], ["Be", 0.6436, 0.8201, 0.8854], ["O", 0.5131, 0.4696, 0.2508], ["Be", 0.9063, 0.3874, 0.1612], ["Be", 0.5828, 0.7697, 0.645], ["Be", 0.5308, 0.2548, 0.49], ["O", 0.4684, 0.3426, 0.8431], ["O", 0.5572, 0.723, 0.0095], ["O", 0.6006, 0.3813, 0.0253], ["O", 0.9519, 0.0439, 0.6548], ["O", 0.4201, 0.516, 0.0344], ["Hf", 0.1709, 0.2279, 0.2007], ["O", 0.2943, 0.7177, 0.4158], ["Hf", 0.3319, 0.5393, 0.2952], ["O", 0.9983, 0.2896, 0.2179], ["Be", 0.0102, 0.7833, 0.2436], ["Be", 0.2184, 0.9548, 0.6713], ["O", 0.4227, 0.0205, 0.4993], ["O", 0.904, 0.2086, 0.7884], ["O", 0.6824, 0.1856, 0.1457], ["Be", 0.3972, 0.0972, 0.6172], ["O", 0.506, 0.4188, 0.6165], ["Be", 0.7062, 0.3341, 0.122], ["O", 0.2284, 0.2721, 0.8029], ["O", 0.5556, 0.1417, 0.9385], ["Hf", 0.8582, 0.3704, 0.8608], ["O", 0.5469, 0.5683, 0.8307], ["O", 0.4649, 0.0278, 0.7424], ["O", 0.8336, 0.3068, 0.0295], ["O", 0.3205, 0.0603, 0.9506], ["O", 0.626, 0.6279, 0.6402], ["O", 0.4188, 0.2347, 0.4039], ["O", 0.3811, 0.6926, 0.1968], ["O", 0.8382, 0.1684, 0.3412], ["O", 0.9473, 0.7393, 0.711], ["Be", 0.0904, 0.9742, 0.3387], ["O", 0.6833, 0.8471, 0.5818], ["Be", 0.4273, 0.8845, 0.7354], ["O", 0.9632, 0.5121, 0.1077], ["Be", 0.169, 0.1753, 0.7154], ["Be", 0.9456, 0.6046, 0.4147], ["Be", 0.7768, 0.7999, 0.4759], ["O", 0.4726, 0.8669, 0.3455], ["O", 0.952, 0.4524, 0.4363], ["O", 0.6399, 0.2452, 0.4057], ["O", 0.7803, 0.3921, 0.2298], ["Be", 0.7017, 0.145, 0.316], ["O", 0.2896, 0.3601, 0.2416], ["O", 0.9586, 0.6762, 0.9548], ["O", 0.1744, 0.2302, 0.0313], ["O", 0.1456, 0.4687, 0.6682], ["O", 0.2863, 0.0792, 0.2199], ["Be", 0.1504, 0.1453, 0.5105], ["Be", 0.6187, 0.8901, 0.3295], ["O", 0.6796, 0.2991, 0.7878], ["Be", 0.0361, 0.7983, 0.9949], ["O", 0.6273, 0.0266, 0.3267], ["Be", 0.9519, 0.1675, 0.2722], ["O", 0.8291, 0.6578, 0.5061], ["Be", 0.7645, 0.2036, 0.7077], ["Be", 0.5815, 0.0884, 0.689], ["Be", 0.5826, 0.1131, 0.073], ["O", 0.1504, 0.8532, 0.9418], ["O", 0.8938, 0.9605, 0.8585], ["O", 0.8721, 0.0553, 0.0685], ["Be", 0.4862, 0.6968, 0.8818], ["Be", 0.5102, 0.4476, 0.1177], ["Be", 0.9427, 0.1918, 0.6373], ["O", 0.2923, 0.8946, 0.7783], ["Be", 0.2442, 0.5705, 0.7217], ["Be", 0.0886, 0.7614, 0.7007], ["Be", 0.2021, 0.173, 0.9122], ["O", 0.2731, 0.4834, 0.8448], ["Be", 0.8773, 0.6753, 0.8243], ["Be", 0.1494, 0.7278, 0.4097], ["O", 0.2513, 0.0938, 0.6277], ["Be", 0.3845, 0.6826, 0.5295], ["Be", 0.5681, 0.5103, 0.3714], ["O", 0.0778, 0.2384, 0.6101], ["O", 0.7137, 0.067, 0.7023], ["O", 0.3495, 0.6977, 0.9345]]}, "structure_after_r2scan": {"lattice_angstrom": [[11.105, 0.078, -0.094], [0.078, 11.033, 0.162], [-0.094, 0.162, 10.76]], "sites_fractional": [["Be", 0.3193, 0.3018, 0.3701], ["Be", 0.4007, 0.7306, 0.3429], ["Be", 0.7199, 0.5921, 0.5329], ["Be", 0.8874, 0.627, 0.0701], ["O", 0.1448, 0.513, 0.3039], ["O", 0.7731, 0.6802, 0.1213], ["Be", 0.0477, 0.5358, 0.9769], ["Be", 0.5437, 0.3237, 0.6987], ["Hf", 0.7962, 0.3494, 0.4128], ["Hf", 0.438, 0.0479, 0.3207], ["Be", 0.5072, 0.4642, 0.9255], ["O", 0.9418, 0.68, 0.2893], ["O", 0.1188, 0.0774, 0.8255], ["O", 0.6993, 0.8857, 0.0012], ["O", 0.5228, 0.8196, 0.8347], ["O", 0.9049, 0.8746, 0.5142], ["O", 0.4789, 0.0362, 0.1321], ["O", 0.4662, 0.6155, 0.4318], ["Be", 0.9396, 0.7346, 0.5651], ["O", 0.0617, 0.6769, 0.5133], ["Be", 0.8156, 0.9558, 0.9764], ["O", 0.1087, 0.8481, 0.3365], ["Be", 0.3319, 0.3587, 0.8322], ["Be", 0.41, 0.7104, 0.083], ["Be", 0.8011, 0.169, 0.0815], ["O", 0.0339, 0.0634, 0.2272], ["Be", 0.4085, 0.8688, 0.4866], ["O", 0.4606, 0.8038, 0.61], ["O", 0.7308, 0.806, 0.3266], ["Be", 0.148, 0.4119, 0.7931], ["O", 0.3211, 0.4337, 0.4347], ["O", 0.5108, 0.1996, 0.6178], ["Be", 0.4121, 0.494, 0.5285], ["Be", 0.2406, 0.7689, 0.8568], ["O", 0.0299, 0.4366, 0.8714], ["Be", 0.5145, 0.5503, 0.6895], ["Be", 0.2105, 0.9653, 0.8786], ["Hf", 0.1245, 0.4152, 0.4835], ["Be", 0.0832, 0.5278, 0.1769], ["O", 0.6869, 0.5019, 0.435], ["Be", 0.2909, 0.5562, 0.9724], ["Be", 0.6875, 0.6214, 0.7841], ["O", 0.8068, 0.5444, 0.8166], ["O", 0.3724, 0.5838, 0.6419], ["Be", 0.3477, 0.0479, 0.0889], ["Be", 0.4435, 0.0742, 0.8779], ["O", 0.7459, 0.7592, 0.8089], ["Be", 0.969, 0.9874, 0.1305], ["Be", 0.5837, 0.2779, 0.902], ["Be", 0.6687, 0.7632, 0.0742], ["O", 0.1889, 0.2531, 0.4074], ["O", 0.9914, 0.8508, 0.1188], ["O", 0.128, 0.8734, 0.5959], ["Be", 0.8092, 0.7181, 0.2526], ["O", 0.0764, 0.0546, 0.4505], ["O", 0.1731, 0.5486, 0.0654], ["Be", 0.0164, 0.9653, 0.5455], ["Hf", 0.8226, 0.9143, 0.6859], ["Be", 0.9739, 0.0656, 0.8052], ["O", 0.1846, 0.6838, 0.7584], ["O", 0.8264, 0.2687, 0.5901], ["Be", 0.6508, 0.8338, 0.8802], ["O", 0.5087, 0.4709, 0.2566], ["Be", 0.9022, 0.3785, 0.1589], ["Be", 0.5956, 0.7687, 0.6173], ["Be", 0.5307, 0.2432, 0.4777], ["O", 0.4686, 0.3482, 0.836], ["O", 0.5428, 0.7144, 0.0505], ["O", 0.6032, 0.3849, 0.0235], ["O", 0.9535, 0.045, 0.6522], ["O", 0.4081, 0.4915, 0.0428], ["Hf", 0.1624, 0.2151, 0.1953], ["O", 0.3016, 0.7657, 0.4562], ["Hf", 0.3194, 0.5086, 0.2391], ["O", 0.9969, 0.2906, 0.2324], ["Be", 0.0213, 0.7878, 0.2495], ["Be", 0.221, 0.9546, 0.6577], ["O", 0.3941, 0.0041, 0.4997], ["O", 0.9055, 0.2053, 0.7924], ["O", 0.677, 0.185, 0.1451], ["Be", 0.3894, 0.0914, 0.6127], ["O", 0.5175, 0.4293, 0.6084], ["Be", 0.7055, 0.3315, 0.119], ["O", 0.229, 0.2718, 0.8025], ["O", 0.5506, 0.144, 0.9359], ["Hf", 0.8619, 0.3695, 0.858], ["O", 0.5482, 0.5757, 0.8401], ["O", 0.4627, 0.0281, 0.7403], ["O", 0.8353, 0.3018, 0.03], ["O", 0.3161, 0.0616, 0.9464], ["O", 0.6323, 0.631, 0.6399], ["O", 0.4259, 0.213, 0.3892], ["O", 0.355, 0.6897, 0.2113], ["O", 0.8337, 0.1682, 0.3451], ["O", 0.9503, 0.7486, 0.7108], ["Be", 0.0936, 0.9837, 0.3346], ["O", 0.6891, 0.8525, 0.5647], ["Be", 0.4321, 0.8817, 0.742], ["O", 0.9601, 0.5035, 0.1044], ["Be", 0.1655, 0.1798, 0.7121], ["Be", 0.9532, 0.6095, 0.4232], ["Be", 0.7849, 0.8077, 0.4635], ["O", 0.4818, 0.8528, 0.3529], ["O", 0.9518, 0.461, 0.4449], ["O", 0.6433, 0.2567, 0.4065], ["O", 0.7779, 0.3932, 0.2246], ["Be", 0.6963, 0.1478, 0.3248], ["O", 0.2999, 0.3294, 0.2173], ["O", 0.967, 0.6746, 0.9547], ["O", 0.1458, 0.2233, 0.0233], ["O", 0.162, 0.466, 0.6528], ["O", 0.2765, 0.0634, 0.2124], ["Be", 0.1485, 0.1559, 0.5097], ["Be", 0.6212, 0.89, 0.3437], ["O", 0.6803, 0.299, 0.7871], ["Be", 0.0369, 0.8003, 0.9922], ["O", 0.6203, 0.03, 0.34], ["Be", 0.9514, 0.1654, 0.2869], ["O", 0.8334, 0.6646, 0.5044], ["Be", 0.764, 0.2034, 0.7092], ["Be", 0.5776, 0.0899, 0.6882], ["Be", 0.5775, 0.1115, 0.0743], ["O", 0.151, 0.8505, 0.9377], ["O", 0.8933, 0.9559, 0.86], ["O", 0.8622, 0.0506, 0.0671], ["Be", 0.4883, 0.6998, 0.9079], ["Be", 0.5188, 0.4472, 0.1209], ["Be", 0.9444, 0.1984, 0.6365], ["O", 0.2903, 0.8939, 0.7719], ["Be", 0.2489, 0.5668, 0.7178], ["Be", 0.0928, 0.7454, 0.6723], ["Be", 0.1976, 0.1689, 0.9107], ["O", 0.2692, 0.4822, 0.8489], ["Be", 0.8819, 0.6794, 0.8229], ["Be", 0.1549, 0.7839, 0.4629], ["O", 0.2455, 0.0984, 0.6258], ["Be", 0.3883, 0.6915, 0.5506], ["Be", 0.5643, 0.5296, 0.3708], ["O", 0.0748, 0.245, 0.6053], ["O", 0.7105, 0.0678, 0.7028], ["O", 0.3436, 0.6953, 0.9476]]}, "run_times": ["r²SCAN and HSE06 on the channel's crystal in our DFT code (4 atoms): 11 s on 16 vCPUs (Intel Xeon).", "melt, quench and vibrations of the glass with PET-MAD, 6 runs (141 atoms): 4,063 to 6,472 s each on 4 vCPUs (AMD EPYC).", "r²SCAN relaxation of the glass in our DFT code, 6 runs (141 atoms): 141 to 442 s each on 16 vCPUs (AMD EPYC, Intel Xeon).", "levels of the glass in our DFT code, once with HSE06 and twice with dielectric-dependent PBE0, 6 runs (141 atoms): 190 to 374 s each on 16 vCPUs (AMD EPYC).", "melt and quench of the insulator on the channel with PET-MAD, 10 runs (324 atoms): 1,219 to 5,759 s each on 16 vCPUs (AMD EPYC, Intel Xeon).", "r²SCAN relaxation of the stack in our DFT code, 10 runs (414 atoms): 370 to 693 s each on 16 vCPUs (AMD EPYC, Intel Xeon)."]}